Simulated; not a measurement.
{"formula": "CrH", "space_group": "P6_3/mmc", "property": "relaxed structure and ground state", "method": {"name": "LDA", "program": "dft", "in_general": "The crystal is relaxed with density functional theory in a plane-wave PAW code, using LDA, the local density approximation, with spin. DFT starts from a learned potential's guess (PET-MAD or PET-OMat) where that lies near the starting structure, and from the starting structure too where the guess goes far. A few collinear magnetic orders are tried wherever a moment survives, and the relaxation keeps the starting symmetry unless such an order lowers it. All this is at 0 K, for perfectly ordered crystals, without zero-point energy, spin–orbit coupling, a Hubbard U or long-range dispersion forces.", "caveats": ["Its PAW files were made for PBE, and in tests two programs' LDA formation energies typically differed by 0.01 eV per atom, and by 0.02 in oxides."]}, "structure": {"cell": {"a": 2.624, "c": 4.264}, "sites": [["Cr", "2c", "1/3", "2/3", 0.25], ["H", "2a", 0, 0, 0]], "relaxed_in": "LDA", "starting_structure": "a calculated one from the Alexandria database", "before_relaxation": {"space_group": "P6_3/mmc", "cell": {"a": 2.67, "c": 4.35}, "sites": [["Cr", "2c", "1/3", "2/3", 0.25], ["H", "2a", 0, 0, 0]]}}, "values": {"volume_Å3_per_atom": 6.36, "density_g_per_cm3": 6.92, "formation_energy_eV_per_atom": -0.191, "band_gap_eV": 0.0, "magnetic_order": "none"}, "notes_on_the_results": {"notes": ["Relaxed CrH: space group P6_3/mmc, 4 atoms in the primitive cell, 6.36 Å³ per atom, 6.92 g/cm³", "Neighbours: Cr has 6 H at 1.85 Å and 12 Cr at 2.62 Å [distorted CrH₆ trigonal prism]. H has 6 Cr at 1.85 Å.", "Formation energy: −0.191 eV per atom, from bcc Cr (space group Im-3m) and H₂ molecules.", "Magnetism: no moments. No lower state came from starting with parallel or opposed spins.", "Band gap (LDA): none, so it is a metal. The density of states at the Fermi level, averaged over about 0.1 eV, is 0.49 per eV per atom."]}, "run_times": {"this_calculation": ["LDA single point, 20 runs: from 2 s (4 atoms, 1,352 k-points, light settings) to 7 s (8 atoms, 784 k-points, spin-polarised, light settings) on 4 vCPUs (AMD EPYC), summing to 71 s.", "LDA single point (16 atoms, 384 k-points, spin-polarised, light settings): 10 s on 16 vCPUs (AMD EPYC).", "LDA relaxation, 2 runs (4 atoms): 3 s (1,764 k-points, 6 steps) and 12 s (10,000 k-points, 7 steps) on 4 vCPUs (AMD EPYC).", "LDA single point with band energies (4 atoms, 2,025 k-points, bands at 605 k-points): 4 s on 4 vCPUs (AMD EPYC).", "Together these used 8.7 vCPU-minutes."]}}